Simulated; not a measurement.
{"formula": "ErSnGe", "space_group": "Cmcm", "property": "plasma frequency and Fermi velocity", "method": {"name": "r²SCAN", "program": "Our DFT code and BoltzTraP2 26.3.1", "known_error": "In our tests on 28 metals, its plasma frequencies missed the measured ones by 13% in the median and were mostly too high, most of all in the magnets Fe and FeSn, at 1.7 and 2.6 times the measured."}, "notes": ["BoltzTraP2 interpolated the bands from 643 irreducible k-points. The sums over the Fermi surface are at 300 K, without spin–orbit coupling. The plasma frequency is Drude's, unscreened. All electrons are taken to have one mean free path λ, which isn't calculated. Correlations that make electrons heavier are left out.", "The remaining notes are on the crystal's structure and ground state.", "Er is calculated as trivalent, with its 4f electrons held in the core, so their moment and levels are left out. Its PAW file is pslibrary's, regenerated with an added f projector that was set by agreement with VASP.", "The ground state's values with spin–orbit coupling are our DFT code's without it, plus the changes that VASP finds in r²SCAN, since our DFT code can't add it with our PAW files that hold 4f electrons in the core."], "values": {"plasma_frequency_eV": 5.46, "rms_fermi_velocity_1e5_m_per_s": 8.28, "resistivity_times_mean_free_path_1e-16_ohm_m2": 14.7, "lowest_plasma_frequency_eV": 3.7, "highest_plasma_frequency_eV": 6.75, "resistivity_times_mean_free_path_along_best_axis_1e-16_ohm_m2": 10.2, "resistivity_times_mean_free_path_along_worst_axis_1e-16_ohm_m2": 25.9}, "structure": {"cell": {"a": 4.226, "b": 16.315, "c": 4.017}, "sites": [["Er", "4c", 0, 0.095, 0.25], ["Sn", "4c", 0, 0.7443, 0.25], ["Ge", "4c", 0, 0.4481, 0.25]], "relaxed_in": "r²SCAN", "starting_structure": "a calculated one from the Materials Project"}, "ground_state": {"method": "r²SCAN", "program": "our DFT code", "energy_above_hull_meV_per_atom": 0, "magnetic_order_without_4f_moments": "none"}, "notes_on_the_results": {"notes": ["The plasma frequency is 6.75 eV along c, 5.50 along a and 3.70 along b, with a root mean square of 5.46. On their own k-mesh, these sums have 0.38 states per eV and atom at the Fermi level.", "The resistivity times λ is 10.2 × 10⁻¹⁶ Ω m² along c, 14.8 along a and 25.9 along b, with a harmonic mean of 14.7."]}, "run_times": {"this_property": ["Our DFT code, r²SCAN single point with band energies (6 atoms, 320 k-points, bands at 102 k-points): 17 s on 4 vCPUs (AMD EPYC).", "Our DFT code, r²SCAN single point with band energies, 4 runs (6 atoms, 320 k-points): from 9 s (bands at 258 k-points) to 11 s (bands at 320 k-points) on 16 vCPUs (AMD EPYC), summing to 40 s.", "BoltzTraP2, band interpolation and Boltzmann transport, 3 runs (6 atoms, 4 bands): from 7 s (102 irreducible k-points) to 11 s (643 irreducible k-points) on 4 vCPUs (AMD EPYC), summing to 26 s.", "Together these used 14 vCPU-minutes."]}}